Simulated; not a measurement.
{"formula": "Fr3UBr6", "space_group": "P2_1/c", "property": "electric field gradients and quadrupole couplings", "method": {"name": "r²SCAN+U (U = 1 eV on uranium)", "program": "dft", "known_error": "In our tests on 74 crystals, none a known magnet or with a U, 83 quadrupole couplings lay typically 10% from the measured ones, but small ones can be far off, and in four salts with nearly degenerate d orbitals Fe's Mössbauer splittings were mostly 1.6 to 3 times too large."}, "notes": ["The gradients are for atoms at rest. Vzz is the tensor's principal value of largest size. A coupling is the size of eQVzz/h, for the isotope's tabulated quadrupole moment Q (Stone, IAEA, INDC(NDS)-0833, 2021). A site's number counts its element's sites in the structure's order.", "Spin–orbit coupling is left out, which can move the gradients at and beside U. In our tests it moved some heavy elements' by next to nothing, and Bi's in Bi₂Se₃ by over half.", "We haven't compared a gradient at Fr1 and Fr2 with measurement, so the known error doesn't cover it.", "The gradients are those of the magnetic state, whose order, uneven filling of the orbitals or slight distortion can give a site a gradient or an asymmetry that the structure's symmetry forbids. Where it makes a site's atoms differ, the largest is given. An NQR line leaves out the hyperfine field of that order, which would split it.", "The remaining notes are on the crystal's structure and ground state.", "Nearly all the compounds of Fr from which the hull is built are copies of like elements' compounds, so a missing competing phase is likelier than usual.", "The ground state's moments on uranium are the spins alone, without the orbital moments that spin–orbit coupling brings. The real moments on uranium, and their order, may be quite different, or they may vanish.", "In our tests on UO₂, CeO₂ and CeF₃, the gap in r²SCAN+U was about 1 to 3 eV too narrow (against the measured gaps in Chen and Kaltsoyannis, J. Phys. Chem. C 126, 11426, 2022; Lukens et al., Chemical Science, 2023; and Itoh et al., Journal of Luminescence, 2009).", "With spin–orbit coupling a gap in r²SCAN+U is usually too narrow, so it needn't be nearer the real one than the gap without.", "r²SCAN+U can choose the wrong magnetic order, or give one to a crystal that really has none."], "caution": "Some of these results are doubtful; see the notes after them.", "values": {"sites": {"Fr1": {"Vzz_1e21_V_per_m2": 6.74, "asymmetry": 0.73}, "Fr2": {"Vzz_1e21_V_per_m2": 7.03, "asymmetry": 0.89}, "U": {"Vzz_1e21_V_per_m2": null}, "Br1": {"Vzz_1e21_V_per_m2": 6.02, "asymmetry": 0.33, "Vzz_axis": "towards a neighbouring U", "isotope": "79Br", "quadrupole_coupling_size_MHz": 44.9, "highest_NQR_line_MHz": 22.9}, "Br2": {"Vzz_1e21_V_per_m2": 7.57, "asymmetry": 0.35, "Vzz_axis": "towards a neighbouring U", "isotope": "79Br", "quadrupole_coupling_size_MHz": 56.5, "highest_NQR_line_MHz": 28.8}, "Br3": {"Vzz_1e21_V_per_m2": 6.41, "asymmetry": 0.4, "Vzz_axis": "towards a neighbouring U", "isotope": "79Br", "quadrupole_coupling_size_MHz": 47.8, "highest_NQR_line_MHz": 24.5}}}, "structure": {"cell": {"a": 8.522, "b": 9.247, "c": 14.62, "beta": 123.32}, "sites": [["Fr", "2a", 0, 0, 0], ["Fr", "4e", 0.2143, 0.0741, 0.7448], ["U", "2d", 0.5, 0, 0.5], ["Br", "4e", 0.1737, 0.169, 0.4543], ["Br", "4e", 0.2698, 0.7356, 0.4295], ["Br", "4e", 0.3969, 0.0531, 0.2766]], "relaxed_in": "r²SCAN+U (U = 1 eV on uranium)", "starting_structure": "a guess, made by putting other elements into another crystal's structure, with its cell estimated from like compounds, by learned potentials and a fit to DFT's volumes"}, "ground_state": {"method": "r²SCAN+U", "program": "dft", "energy_above_hull_meV_per_atom": 0, "magnetic_order": "ferromagnetic", "kind_of_order_is_decided_in_this_method": false}, "notes_on_the_results": {"notes": ["In 10²¹ V/m², Vzz comes out as +2.79 (asymmetry 0.81) at U. That isn't given as a value, since the f shell may be partly filled, and this calculation can't be relied on for which of its orbitals are filled.", "By Löwdin's projections, Br1's p orbital along the axis of Vzz holds 1.80 electrons, and the two across it 1.90 each on average; Br2's p orbital along the axis of Vzz holds 1.80 electrons, and the two across it 1.90 each on average; Br3's p orbital along the axis of Vzz holds 1.80 electrons, and the two across it 1.90 each on average. These counts move charge from anions to cations, so they compare only between sites with like neighbours, and to about 0.03 electron. In our tests an imbalance of under 0.2 electron followed the gradient poorly.", "Where the asymmetry is near 1, Vzz's sign and axis say little.", "The remaining notes are on the crystal's structure and ground state.", "The magnetic order is undecided, since the lowest states are too close to rank with confidence. The spins lie 8.5 Å or more apart and hardly couple, so they would be paramagnetic at all but the lowest temperatures.", "The electrons with a U may settle in several states, and this is the lowest that a search found in this cell."]}, "run_times": {"this_property": ["r²SCAN+U single point with electric field gradients (20 atoms, 48 k-points, spin-polarised): 85 s on 16 vCPUs (Intel Xeon).", "r²SCAN+U single point (20 atoms, 48 k-points, spin-polarised): 96 s on 16 vCPUs (Intel Xeon).", "Together these used 48 vCPU-minutes."]}}